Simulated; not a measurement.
{"formula": "CsAuAsS3", "space_group": "C2/m", "property": "Mössbauer parameters", "of": {"nucleus": "197Au"}, "method": {"name": "r²SCAN+rVV10", "program": "dft", "known_error": "Those of linear gold(I) were 11 to 38% too small, and those of square-planar gold(III) up to 1.9 mm/s off, most of all where the measured one is near zero."}, "notes": ["Spin–orbit coupling is left out, which can move the gradients at and beside Au. In our tests it moved some heavy elements' by next to nothing, and Bi's in Bi₂Se₃ by over half.", "The line was fitted to shifts from −1.47 to +2.45 mm/s, so one outside that range may be further off.", "The remaining notes are on the crystal's structure and ground state.", "The gap in r²SCAN+rVV10 is typically 20 to 30% too narrow, by our tests."], "structure": {"cell": {"a": 12.618, "b": 7.18, "c": 8.16, "beta": 113.89}, "sites": [["Cs", "4i", 0.2076, 0, 0.7303], ["Au", "4g", 0, 0.237, 0], ["As", "4i", 0.4665, 0, 0.3343], ["S", "4i", 0.2846, 0, 0.2069], ["S", "8j", 0.0547, 0.2449, 0.3041]], "relaxed_in": "r²SCAN+rVV10", "starting_structure": "a calculated one from the Alexandria database"}, "values": {"sites": {"Au": {"isomer_shift_mm_per_s": null, "quadrupole_splitting_mm_per_s": -5.73, "Vzz_1e21_V_per_m2": -53.9, "asymmetry": 0.1, "Vzz_axis": "towards a neighbouring S"}}}, "ground_state": {"method": "r²SCAN+rVV10", "program": "dft", "energy_above_hull_meV_per_atom": 13, "magnetic_order": "none"}, "notes_on_the_results": {"notes": ["The parameters are for atoms at rest. Velocities are for the γ ray of 77.3 keV. The splitting has the sign of eQVzz, for the ground level's tabulated quadrupole moment Q of +547 mb (Stone, IAEA, INDC(NDS)-0833, 2021).", "At Au the isomer shift comes out as +2.62 mm/s.", "By Löwdin's projections in the DFT code, Au's d orbitals hold 9.66 electrons, and dxy + dx²−y² − (dxz + dyz)/2 − dz² is +0.26, with z along the axis of Vzz. These counts move charge from anions to cations, so they compare only between sites with like neighbours, and to about 0.03 electron. A positive imbalance makes Vzz more positive, but uneven p orbitals, which aren't counted, often outweigh it.", "The isomer shift is against a source in Pt, from the density at the nucleus by a straight line that is fitted to the measured shifts of 12 sites. It misses those by nearly a fifth of their range, so the shift isn't given as a value."]}, "run_times": {"this_property": ["r²SCAN+rVV10 single point with electric field gradients (12 atoms, 120 k-points): 44 s on 4 vCPUs (Intel Xeon).", "r²SCAN+rVV10 single point (12 atoms, 120 k-points): 11 s on 16 vCPUs (Intel Xeon).", "Together these used 5.9 vCPU-minutes."]}}